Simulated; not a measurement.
{"formula": "Nb2FeB2", "space_group": "Cmmm", "property": "electric field gradients and quadrupole couplings", "method": {"name": "r²SCAN", "program": "dft", "known_error": "In our tests on 74 crystals, none a known magnet or with a U, 83 quadrupole couplings lay typically 10% from the measured ones, but small ones can be far off, and in four salts with nearly degenerate d orbitals Fe's Mössbauer splittings were mostly 1.6 to 3 times too large."}, "notes": ["The gradients are for atoms at rest. Vzz is the tensor's principal value of largest size. A coupling is the size of eQVzz/h, for the isotope's tabulated quadrupole moment Q (Stone, IAEA, INDC(NDS)-0833, 2021).", "The gradients are those of the magnetic state, whose order, uneven filling of the orbitals or slight distortion can give a site a gradient or an asymmetry that the structure's symmetry forbids. Where it makes a site's atoms differ, the largest is given. An NQR line leaves out the hyperfine field of that order, which would split it.", "The remaining notes are on the crystal's structure and ground state.", "r²SCAN puts the magnetic metals Cr, Fe and Co too low in energy beside many of their compounds, so one that has been made can seem unstable, most of all where that element is among its competing phases.", "r²SCAN can give a metal moments that are too large, or that the real one lacks, and can choose the wrong order."], "caution": "Some of these results are doubtful; see the notes after them.", "values": {"sites": {"Nb": {"Vzz_1e21_V_per_m2": -2.4, "asymmetry": 0.17, "isotope": "93Nb", "quadrupole_coupling_size_MHz": 18.6, "highest_NQR_line_MHz": 3.09}, "Fe": {"Vzz_1e21_V_per_m2": 0.11, "asymmetry": 0.48}, "B": {"Vzz_1e21_V_per_m2": -0.13, "asymmetry": 0.25, "Vzz_axis": "along c", "isotope": "11B", "quadrupole_coupling_size_MHz": 0.126, "highest_NQR_line_MHz": 0.064}}}, "structure": {"cell": {"a": 3.093, "b": 11.428, "c": 3.262}, "sites": [["Nb", "4i", 0, 0.1356, 0], ["Fe", "2c", 0.5, 0, 0.5], ["B", "4j", 0, 0.2915, 0.5]], "relaxed_in": "r²SCAN", "starting_structure": "a calculated one from the Open Quantum Materials Database"}, "ground_state": {"method": "r²SCAN", "program": "dft", "energy_above_hull_meV_per_atom": 54, "magnetic_order": "ferromagnetic"}, "notes_on_the_results": {"notes": ["By Löwdin's projections, B's p orbital along the axis of Vzz holds 0.92 electrons, and the two across it 0.88 each on average. These counts move charge from anions to cations, so they compare only between sites with like neighbours, and to about 0.03 electron. In our tests an imbalance of under 0.2 electron followed the gradient poorly.", "At Nb and Fe, a coarser mesh of k-points may change the gradient by up to a quarter, or by 0.04 × 10²¹ V/m² where it is small.", "The remaining notes are on the crystal's structure and ground state.", "Another structure of this formula, one from the Materials Project in space group P4/mbm, lies 36 meV per atom below the crystal."]}, "run_times": {"this_property": ["r²SCAN single point with electric field gradients, 2 runs (5 atoms, spin-polarised): 34 s (6,804 k-points) and 37 s (3,234 k-points) on 16 vCPUs (Intel Xeon).", "r²SCAN single point (5 atoms, 1,920 k-points, spin-polarised): 93 s on 4 vCPUs (Intel Xeon).", "Together these used 25 vCPU-minutes."]}}